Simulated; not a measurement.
{"formula": "AgPdBr5", "space_group": "C2/c", "property": "Bader charges", "method": {"name": "r²SCAN+rVV10, with Bader's analysis of the density", "program": "our DFT code", "known_error": "In our tests on over 100 crystals, our DFT code's and VASP's mean charges of an element differed by 0.01 e in the median, and by about 0.3 e at most, in perchlorates, where our DFT code's match a calculation with all the electrons."}, "notes": ["Sites are numbered by element in the order of the structure's list, and are given only where an element's atoms differ by 0.05 e or more.", "A Bader charge is not an oxidation state: in a salt it's usually smaller, and in an alloy it also counts how the atoms share the space.", "Our own script averages the atoms' charges, and gives any maximum of the density on a bond between two like atoms of a non-metal or metalloid to those atoms.", "Electrons between the atoms, as in an electride, count as an atom's unless the density has a maximum there.", "The remaining notes are on the crystal's structure and ground state.", "Without a U, r²SCAN+rVV10 can turn an insulating oxide or halide with moments into a metal.", "r²SCAN+rVV10 can give a metal moments that are too large, or that the real one lacks, and can choose the wrong order."], "structure": {"cell": {"a": 9.873, "b": 8.382, "c": 9.932, "beta": 113.58}, "sites": [["Ag", "4e", 0, 0.0573, 0.25], ["Pd", "4c", 0.25, 0.25, 0], ["Br", "4e", 0, 0.7382, 0.25], ["Br", "8f", 0.1042, 0.3143, 0.1438], ["Br", "8f", 0.2054, 0.0371, 0.5127]], "relaxed_in": "r²SCAN+rVV10", "starting_structure": "a calculated one from the Alexandria database"}, "values": {"mean_charges_e": {"Ag": 0.64, "Pd": 0.62, "Br": -0.25}, "charges_of_unlike_sites_e": {"Br1": -0.26, "Br2": -0.28, "Br3": -0.22}, "mean_basin_volumes_Å3": {"Ag": 19.1, "Pd": 15.3, "Br": 30.8}}, "ground_state": {"method": "r²SCAN+rVV10", "program": "our DFT code", "energy_above_hull_meV_per_atom": 42, "magnetic_order": "antiferromagnetic"}, "run_times": {"this_property": ["Our DFT code, r²SCAN+rVV10 single point with Bader charges (14 atoms, 240 k-points, spin-polarised): 2.2 min on 16 vCPUs (Intel Xeon)."]}}